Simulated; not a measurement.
{"formula": "Cr2AsTe6", "space_group": "P-31m", "property": "Bader charges", "method": {"name": "r²SCAN+rVV10, with Bader's analysis of the density", "program": "our DFT code", "known_error": "In our tests on over 100 crystals, our DFT code's and VASP's mean charges of an element differed by 0.01 e in the median, and by about 0.3 e at most, in perchlorates, where our DFT code's match a calculation with all the electrons."}, "notes": ["A Bader charge is not an oxidation state: in a salt it's usually smaller, and in an alloy it also counts how the atoms share the space.", "Our own script averages the atoms' charges, and gives any maximum of the density on a bond between two like atoms of a non-metal or metalloid to those atoms.", "Electrons between the atoms, as in an electride, count as an atom's unless the density has a maximum there.", "The values leave out spin–orbit coupling.", "The remaining notes are on the crystal's structure and ground state.", "r²SCAN+rVV10 can give a metal moments that are too large, or that the real one lacks, and can choose the wrong order."], "structure": {"cell": {"a": 7.015, "c": 5.568}, "sites": [["Cr", "2c", "1/3", "2/3", 0], ["As", "1a", 0, 0, 0], ["Te", "6k", 0.3522, 0, 0.2651]], "relaxed_in": "r²SCAN+rVV10", "starting_structure": "a calculated one from the Alexandria database"}, "values": {"mean_charges_e": {"Cr": 0.95, "As": 0.08, "Te": -0.33}, "mean_basin_volumes_Å3": {"Cr": 12.2, "As": 21.1, "Te": 32.0}}, "ground_state": {"method": "r²SCAN+rVV10", "program": "our DFT code", "energy_above_hull_meV_per_atom": 32, "magnetic_order": "antiferromagnetic"}, "run_times": {"this_property": ["Our DFT code, r²SCAN+rVV10 single point with Bader charges (18 atoms, 245 k-points, spin-polarised): 50 s on 16 vCPUs (AMD EPYC)."]}}